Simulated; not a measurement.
{"formula": "Ag2GeTeS2", "space_group": "Imm2", "property": "point defect", "of": {"defect": "Ge vacancy"}, "method": {"name": "r²SCAN+rVV10 supercell at one k-point, searched from several starting structures in PBEsol, corrected for its size, and set against HSE06's band edges", "program": "VASP 6.6.1, with our DFT code for the band edges and the permittivity, and pydefect 0.10.1 for the correction"}, "notes": ["Only the nearest neighbours are listed, so longer bonds may be left out.", "The remaining notes are on the crystal's structure and ground state.", "r²SCAN+rVV10 puts Cu's and Ag's filled d levels too high, so such a compound's gap is typically 0.6 to 1.1 eV too narrow, and can close."], "caution": "Some of these results are doubtful; see the notes after them.", "structure": {"cell": {"a": 4.113, "b": 11.938, "c": 6.065}, "sites": [["Ag", "4d", 0, 0.3204, 0], ["Ge", "2a", 0, 0, 0.0779], ["Te", "2b", 0, 0.5, 0.3006], ["S", "4d", 0, 0.1577, 0.2643]], "relaxed_in": "r²SCAN+rVV10", "starting_structure": "a calculated one, made by putting other elements into a structure from the Materials Project or the Crystallography Open Database and relaxing it with the learned potential PET-OMat"}, "values": {"stable_charges": null, "transition_levels": null, "formation_energy_with_fermi_level_at_valence_band_top_eV": null, "formation_energy_with_fermi_level_in_mid_gap_eV": null}, "ground_state": {"method": "r²SCAN+rVV10", "program": "our DFT code", "energy_above_hull_meV_per_atom": 37, "magnetic_order": "none"}, "notes_on_the_results": {"notes": ["Charges from +2 to −4 were calculated, in a supercell of 48 atoms whose images lie 10.2 Å apart. There, at one mean-value k-point, away from Γ, VASP relaxed 51 defect structures with PBEsol, and then, with r²SCAN+rVV10, the best at each charge that the defect held. A relaxation stops, often at its first step in the second functional, once it is predicted to gain under 4 meV more in the first or 8 meV in the second, and that gain is counted. One that runs out of steps may have up to 50 meV left. The size correction (after Kumagai and Oba) uses a static permittivity of 9.9 to 12.3 by axis, from our DFT code's perturbation theory with r²SCAN. That functional gives this crystal a direct gap of only 0.42 eV, so the permittivity is a rough one, from a coarse k-mesh that avoids the points of high symmetry.", "The band edges are HSE06's, by our DFT code, 1.0 eV apart. Aligned by the mean electrostatic potential, HSE06's valence-band top lies 0.39 eV below r²SCAN+rVV10's, and its conduction-band bottom 0.20 eV above r²SCAN+rVV10's, whose gap is 0.39 eV with the supercell's settings. These values leave out spin–orbit coupling, which hardly changes the ground state's gap. Unless it is said below, a deep level stays put while those edges move, so its depth changes by that edge's shift.", "The defect's levels aren't settled, since at a charge of −4 the whole cell rearranged. Started from the same rearrangement, the perfect supercell gains nothing that matters in PBEsol, so the rearrangement is the defect's own, and reaches too far for this cell.", "The study goes on without counting those runs of the defect, so none of the numbers below is settled. As the Fermi level rises through the gap, the defect's charge goes from 0 to −2. (0/−2) lies 0.69 eV above the valence-band top and 0.29 eV below the conduction-band bottom. It takes more than one electron at once (negative U), and there the charge −1 lies 0.44 eV higher.", "At a charge of −2, one S atom nearby moves 1.4 Å away from the site, and then has 3 Ag at 2.46 to 2.52 Å and 1 Te at 2.67 Å, while one other S atom moves 1.4 Å away from the site, and 3 atoms have between them formed 2 S–Te bonds of 2.67 Å. At a charge of 0, one Te atom nearby moves 2.0 Å towards the site, and then has 2 S at 2.37 Å and 1 Te at 3.16 Å.", "Formation energy, not settled: 1.75 eV with the Fermi level in mid-gap (1.75 eV at the valence-band top and 1.17 eV at the conduction-band bottom), under the conditions of growth that favour the defect most, with a chemical potential, counted from the element at 0 K, of −0.56 eV for Ge, in equilibrium with elemental Te, solid Ag₂Te from the Materials Project, solid GeS₂ from the Materials Project and solid Ag₂GeS₃ from our own calculations. Under the conditions that favour it least, it costs 0.56 eV more. These energies put the crystal 37 meV per atom above its competing phases of other formulas, so it is taken as level with them, which narrows the chemical potentials' range or fixes them.", "At a charge of −1 the defect can capture an electron from the conduction-band bottom, which frees 0.73 eV. Its luminescence isn't settled, since its levels aren't, so these numbers are only for information. The atoms then move, by 28.7 amu^½ Å in mass-weighted distance, and give 1.54 eV to phonons, which is more than that, so it gives off no light. Of that relaxation, 0.10 eV is the correction for the cell's size, mostly for the ions' polarisation beyond it. The motion and its forces are only those within the cell. By the forces that set off that motion, the phonons' mean energy is 8 meV, and so the Huang–Rhys factor is 189. The two states' parabolas cross 0.11 eV up, which is the classical barrier to capture without light. Any error in HSE06's gap passes into these energies. This capture is at the level (−1/−2), 0.25 eV above the valence-band top and 0.73 eV below the conduction-band bottom. That isn't among the levels above, since the state at a charge of −1 misses being stable by 0.44 eV where it comes nearest. In that state, with one unpaired electron and 66% of the atoms' spin on three Te and one Ge, one Te atom nearby moves 2.0 Å towards the site, and then has 2 S at 2.42 Å and 1 Ge at 2.94 Å.", "At a charge of +2 and −4 at least one starting structure didn't settle, or rearranged the whole cell, and is left out. At a charge of −2 or above, the vacancy's holes can bond the anions around it in many ways. So further starting structures brought those anions together, or moved one towards the empty site. The most promising new structures, if any, were also relaxed in r²SCAN+rVV10, and count where it finds them clearly lower. A still lower one isn't ruled out. That near the conduction-band bottom, and at so high a charge, (0/−2) may not lie in the gap at all, given the error of the correction for the cell's size.", "These further numbers aren't settled. Another state at a charge of −4 isn't counted, since the whole cell rearranged. If it is counted, then by r²SCAN+rVV10's own states, at +2, +1, 0, −1, −2, −3 and −4, the uncounted state at a charge of −4 misses being stable by 1.36 eV."], "on_the_method": {"known_error": "This sort of defect wasn't checked systematically, but donors' levels deeper than 0.1 eV were 0.4 eV from measured ones on average, and anion vacancies' 0.6 eV; formation energies were 0.5 eV off for Schottky and Frenkel pairs, nearly all in halides, and a like calculation of neutral oxygen vacancies was 0.8 eV off."}}, "run_times": {"this_property": ["Our DFT code, r²SCAN single point, 2 runs (6 atoms): 9 s (64 k-points) and 15 s (240 k-points) on 4 vCPUs (AMD EPYC).", "Our DFT code, r²SCAN single point with band energies, 2 runs (6 atoms, 144 k-points): 9 s (bands at 4 k-points) and 29 s (bands at 162 k-points) on 4 vCPUs (AMD EPYC).", "Our DFT code, HSE06 single point with band energies (6 atoms, 135 k-points, bands at 1 k-point): 70 s on 16 vCPUs (AMD EPYC).", "Our DFT code, HSE06 single point (6 atoms, 135 k-points): 60 s on 16 vCPUs (AMD EPYC).", "Our DFT code, r²SCAN single point with band energies (6 atoms, 135 k-points, bands at 4 k-points): 11 s on 4 vCPUs (Intel Xeon 6975P-C).", "Our DFT code, r²SCAN DFPT permittivity and Born charges with their ground state (6 atoms, 48 k-points): 1.7 min on 4 vCPUs (AMD EPYC).", "Our DFT code, r²SCAN DFPT Γ-point phonons with their ground state (6 atoms, 48 k-points): 5.9 min on 4 vCPUs (AMD EPYC 9R45).", "pydefect, finite-size charge corrections, 51 runs: 2 to 4 s each on 4 vCPUs, summing to 1.9 min.", "Its runs, timed or not, include those on the perfect crystal, and any on an element, but not those behind its hull of competing phases."]}}